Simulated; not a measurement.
{"formula": "FeGa3", "space_group": "P4_2/mnm", "property": "point defect", "of": {"defect": "C on Ga's site", "site": ["Ga", "4c", 0, 0.5, 0]}, "method": {"name": "DD-RSH-CAM supercell at one k-point, with the atoms held where r²SCAN left them after a search in PBEsol, and corrected for its size", "program": "VASP 6.6.1, with our DFT code for the band gap and the permittivities, and pydefect 0.10.1 for the correction", "known_error": "Seventeen donors' levels were 0.19 eV from measured ones on average, but the six deeper than 0.1 eV were 0.4 off and the worst 1.7."}, "notes": ["Charges from +1 to −1 were calculated, in a supercell of 64 atoms whose images lie 10.9 Å apart. There, at one mean-value k-point, away from Γ, VASP relaxed nine defect structures with PBEsol, and then, with r²SCAN, the best at each charge that the defect held. A relaxation stops, often at its first step in the second functional, once it is predicted to gain under 4 meV more in the first or 8 meV in the second, and that gain is counted. One that runs out of steps may have up to 50 meV left. The size correction (after Kumagai and Oba) uses a static permittivity of 37 to 44 by axis. Of two sites it is on the one that is lowest at a charge of +1, by 0.83 eV in PBEsol. Its other charges were started only there, and on another site its levels may differ.", "The remaining notes are on the crystal's structure and ground state.", "In an intermetallic compound, boride, carbide or silicide of a transition metal, the gap in r²SCAN can be too wide as well as too narrow."], "caution": "Some of these results are doubtful; see the notes after them.", "structure": {"cell": {"a": 6.185, "c": 6.495}, "sites": [["Fe", "4f", 0.157, 0.157, 0], ["Ga", "4c", 0, 0.5, 0], ["Ga", "8j", 0.3447, 0.3447, 0.2637]], "relaxed_in": "r²SCAN", "starting_structure": "a measured one from the Crystallography Open Database"}, "values": {"stable_charges": null, "transition_levels": null}, "ground_state": {"method": "r²SCAN", "program": "our DFT code", "energy_above_hull_meV_per_atom": 0, "magnetic_order": "none"}, "notes_on_the_results": {"notes": ["VASP then ran DD-RSH-CAM on two of the defect's structures and on the perfect cell, with the atoms held. Those are the states that were stable in r²SCAN or might become so, and the hybrid hasn't tested any other charge. The valence-band top is the perfect cell's highest level, moved by r²SCAN's step from its k-point to the true top, and the gap of 0.8 eV is DD-RSH-CAM's by our DFT code. DD-RSH-CAM's share of exact exchange falls from 100% at short range to 4% at long range, which is the inverse of the crystal's electronic permittivity, and is half way between at 0.4 Å. Where a band edge is made of d levels whose shell isn't full, DD-RSH-CAM's gap can be far too wide: by 1 to 3 eV in the monoxides from MnO to NiO (Liu et al., 2020, J. Phys.: Condens. Matter 32, 015502). In our tests it is 0.7 eV too wide in TiO₂, whose shell is empty, and in LiCoO₂, whose cobalt has no moment, it is 6.5 eV where HSE06 gives 4.2.", "Its levels in DD-RSH-CAM aren't settled, since not every run finished soundly.", "Counting from the valence-band top, the study from r²SCAN's energies, in HSE06's gap of 1.0 eV, has (+1/0) shallow, under 0.01 eV from the conduction-band bottom by a hydrogen-like model.", "These further numbers aren't settled. A state at a charge of 0 isn't counted, since some of the charge is in a band. DD-RSH-CAM has only that state, and so no level."]}, "run_times": {"this_property": ["Our DFT code, r²SCAN DFPT permittivity and Born charges with their ground state (16 atoms, 5×5×5 k-mesh, 5×5×5 k-mesh for the density and further k-points of its own for the field's response): 27 s on 16 vCPUs (AMD EPYC).", "Our DFT code, RPA@r²SCAN dielectric matrix at one q-point with its ground state (16 atoms, 2 k-points, 1,037 empty bands, 150 eV screening cutoff): 25 s on 16 vCPUs (AMD EPYC).", "Our DFT code, DD-RSH-CAM single point (16 atoms, 54 k-points): 99 s on 16 vCPUs (AMD EPYC).", "Our DFT code, DD-RSH-CAM's screened stand-in single point with band energies (16 atoms, 54 k-points, bands at 3 k-points): 2.0 min on 16 vCPUs (AMD EPYC).", "Our DFT code, r²SCAN single point (16 atoms, 36 k-points): 9 s on 4 vCPUs (AMD EPYC).", "Our DFT code, HSE06 single point with band energies (16 atoms, 54 k-points, bands at 3 k-points): 88 s on 16 vCPUs (AMD EPYC).", "Our DFT code, r²SCAN single point with band energies (16 atoms, 5×5×5 k-mesh, bands at 4 k-points): 9 s on 4 vCPUs (AMD EPYC).", "Our DFT code, r²SCAN DFPT Γ-point phonons, permittivity and Born charges with their ground state (16 atoms, 5×5×5 k-mesh, 5×5×5 k-mesh for the density and further k-points of its own for the field's response): 75 s on 16 vCPUs (AMD EPYC).", "pydefect, finite-size charge corrections, 8 runs: 2 s each on 4 vCPUs (Intel Xeon), summing to 16 s.", "Its runs, timed or not, include those on the perfect crystal, and the semilocal search for the defect's structures."]}}